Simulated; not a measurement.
{"formula": "La3Sn4", "space_group": "Cmcm", "property": "Bader charges", "method": {"name": "r²SCAN, with Bader's analysis of the density", "program": "our DFT code", "known_error": "In our tests on over 100 crystals, our DFT code's and VASP's mean charges of an element differed by 0.01 e in the median, and by about 0.3 e at most, in perchlorates, where our DFT code's match a calculation with all the electrons."}, "notes": ["Sites are numbered by element in the order of the structure's list, and are given only where an element's atoms differ by 0.05 e or more.", "A Bader charge is not an oxidation state: in a salt it's usually smaller, and in an alloy it also counts how the atoms share the space.", "Our own script averages the atoms' charges, and gives any maximum of the density on a bond between two like atoms of a non-metal or metalloid to those atoms.", "Electrons between the atoms, as in an electride, count as an atom's unless the density has a maximum there.", "The values leave out spin–orbit coupling."], "values": {"mean_charges_e": {"La": 1.39, "Sn": -1.04}, "charges_of_unlike_sites_e": {"Sn1": -0.66, "Sn2": -1.21, "Sn3": -1.15}, "mean_basin_volumes_Å3": {"La": 25.9, "Sn": 35.4}}, "structure": {"cell": {"a": 4.578, "b": 11.982, "c": 15.995}, "sites": [["La", "4c", 0, 0.0447, 0.25], ["La", "8f", 0, 0.3288, 0.097], ["Sn", "4a", 0, 0, 0], ["Sn", "4c", 0, 0.7737, 0.25], ["Sn", "8f", 0, 0.3829, 0.6077]], "relaxed_in": "r²SCAN", "starting_structure": "a calculated one from the Materials Project"}, "ground_state": {"method": "r²SCAN", "program": "our DFT code", "energy_above_hull_meV_per_atom": 0, "magnetic_order": "none"}, "run_times": {"this_property": ["Our DFT code, r²SCAN single point with Bader charges (14 atoms, 216 k-points): 25 s on 16 vCPUs (Intel Xeon)."]}}